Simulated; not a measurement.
{"property": "formation energy and charge levels of a defect in a 2D semiconductor or insulator", "host": "monolayer GaSe (GaSe type)", "formula": "GaSe", "defect": "S on a site of Se", "symbol": "S_Se", "series": ["Atoms on a site of Se, in monolayer GaSe, with what is put in changing", "Monolayers with S on the site of an anion, with the host changing"], "method": "Plane-wave PAW DFT in our DFT code, on a free-standing monolayer that repeats only in its plane, with no symmetry and no vibrations. r²SCAN+rVV10 made 54 rough relaxations in a cell of 48 sites at one k-point, from different sites, remade bonds, random moves and net spins, and from the lowest neutral shapes among 120 relaxations in the learned potential PET-MAD and in another. r²SCAN+rVV10 relaxed the lowest few at each charge in the main cell of 144 sites at Γ, and HSE06, which has no dispersion here, relaxed the lowest few of those, and each charge's shape at the next. r²SCAN+rVV10 also tried HSE06's lowest. rev-vdW-DF2 relaxed only r²SCAN+rVV10's lowest, or failing that HSE06's. Each of these three functionals has its own lattice, which is held. Forces were brought under 0.025 eV/Å. The charges from −2 to +2 were tried. The screened hybrid is a single point on HSE06's structure. It is r²SCAN with a share of exact exchange that follows the sheet's calculated screening, from 13% at short range to 100% at long range. Spin–orbit coupling is only in the values that name it, which are single points with any moment along the normal. Each listed charge's lowest state in the main cell was tested by our DFT code's search for lower electronic states. A charged cell is corrected to a lone defect by our own form of the dielectric-slab correction (after Komsa and others, Phys. Rev. X 4, 031044), with r²SCAN+rVV10's static polarisabilities and the far atoms' potentials.", "lab_check_and_known_error": "This kind missed its lab check for levels, sites and ionisation energies, and passed it for the type of doping. The levels were measured by tunnelling in Mo and W dichalcogenides on substrates, while these sheets are free, and are themselves uncertain by 0.1 to 0.35 eV. With spin–orbit shifts added, HSE06's one-electron levels missed 21 measured depths by 0.30 eV on average (14% of the gap, against a mark of 10%), mostly by being shallower, and ordered 87% of clearly different pairs rightly. Its charge transition levels missed 12 by 0.29 eV (15%), the screened hybrid's by 0.27 (14%), and both ordered only 55% rightly. HSE06 had the measured type of doping in 24 of 26 cases, and the site, shape or spin in 10 of 14, some of them measured on thicker crystals, and two hosts' ionisation energies missed by 3% on average. Before doubtful measurements were set aside those were 25 of 29, 10 of 15 and, for three hosts, 6%. No formation energy was checked against a measurement. In r²SCAN+rVV10, and mostly in Mo and W dichalcogenides, a cell about twice as large moved formation energies and levels by 0.02 eV on average (under 1% of the mean energy or gap), though a shallow carrier's can move by 0.2. In that functional VASP repeated 49 formation energies to 0.02 eV on average (0.7% of their mean size), and 99 levels to under 0.01 eV (0.3% of the gap). In 59 cases from across this kind, a search with three times the starts found an HSE06 state that was over 0.1 eV lower (4% of a typical gap) at 10 of 195 charges, by up to 0.85 eV, though at none in a Mo or W dichalcogenide.", "definitions": "A defect counts as named while its guests stay near their sites and no other atom leaves its own by most of a bond. Other defects of the same atoms, such as swaps, weren't searched in full. Charge transition levels are thermodynamic, between the lowest shapes and spins found at each charge, and include the weakly screened energy of charging a sheet in vacuum. Of the band gaps, only the screened hybrid's and G₀W₀'s have that energy too, so a level just beyond another method's edge (a negative depth) can be inside a free sheet's gap. The screened hybrid's depths can be a few tenths of an eV too large, as its gap is mostly wider than G₀W₀'s and lacks spin–orbit coupling. A substrate or a dielectric would narrow the gap, and make donors and acceptors shallower. A carrier spreads over the cell if its mean weight on the outer half of the atoms is over 60% of that on all. A charge that is only such a carrier isn't counted, and a method that doesn't hold a charge has no value for its levels. A defect that is positive at mid-gap acts as a donor, and one that is negative as an acceptor, while a neutral one may still be a deep trap. There two charges are given where a level lies within 0.1 eV, and a neutral defect's spread carrier counts as given up. The screening length is 2π times the in-plane polarisability. One-electron levels are Kohn–Sham eigenvalues above that method's valence band, aligned by the far atoms with no charge correction. They're among the ten bands on either side of the last filled one, less those that spread over the cell. Without spin or spin–orbit coupling each holds two electrons. HSE06's solid reservoirs have r²SCAN+rVV10's cells, which are scaled to its own minimum unless they hold layers, chains or molecules. In a limit that is rich in one of the host's elements, the monolayer sets the other's, and no further compound is considered. A method in which the monolayer is unstable against its elements has no such limits. Heights count from the bent sheet, and nearest atoms are in Å from the defect's middle, with z along the normal. Moments are Hirshfeld's. A small v is a vacancy.", "notes": ["At the charge +2, r²SCAN+rVV10 didn't hold a further hole at the defect.", "At the charge -1, HSE06 didn't hold a further electron at the defect.", "In the screened hybrid the charge +1 isn't listed as stable, since it's the lowest only at Fermi levels where the perfect sheet itself traps carriers, or within 0.05 eV of those."], "host_values": {"lattice_constants_Å": {"HSE06": [3.776], "r²SCAN+rVV10": [3.751], "rev-vdW-DF2": [3.793]}, "bonds_in_HSE06_Å": {"Ga–Ga": [2.46], "Ga–Se": [2.47]}, "band_gap_eV": {"HSE06": 2.85, "screened hybrid": 3.74, "r²SCAN+rVV10": 2.59, "rev-vdW-DF2": 1.86, "r²SCAN+rVV10 with spin–orbit coupling": 2.57, "G₀W₀ from r²SCAN, on HSE06's structure": 3.68}, "valence_band_from_the_vacuum_eV": {"HSE06": -6.31, "screened hybrid": -6.79, "r²SCAN+rVV10": -6.08, "rev-vdW-DF2": -6.02, "r²SCAN+rVV10 with spin–orbit coupling": -6.06}, "static_screening_length_in_r²SCAN+rVV10_Å": 37.5, "carriers_trapped_by_the_perfect_sheet": {"about": "In the same cells and methods, the sheet with no defect was searched for a pair of holes or of electrons that traps itself, from joined atoms and broken bonds, and in HSE06 for a single carrier, from a few distortions. A positive depth means that they are lower trapped than in the band, and a negative one that the state is metastable. No barrier to trapping was calculated, and none of this was checked against a measurement.", "states": [{"carriers": "two electrons", "structure_in_HSE06": "One Ga lies 0.44 Å inwards and 0.91 Å sideways from a site of Ga, with 2 Ga at 2.42 and 2.65 Å and 2 Se at 2.49 Å. From it, that site's other neighbours are 1 Se at 3.48 Å. One Ga lies 0.45 Å inwards and 0.92 Å sideways from a site of Ga, with 2 Ga at 2.42 and 2.65 Å and 2 Se at 2.48 and 2.50 Å. From it, that site's other neighbours are 1 Se at 3.50 Å. Those two sites are 4.51 Å apart.", "transition": "(0/-2)", "below_the_conduction_band_eV": {"HSE06": -0.55, "screened hybrid": -0.11, "r²SCAN+rVV10": -0.57}}, {"carriers": "a hole", "structure_in_HSE06": "No bond is made or broken. The largest moment is 0.08 μB, on Se.", "transition": "(+1/0)", "above_the_valence_band_eV": {"HSE06": -0.27, "screened hybrid": 0.17}}, {"carriers": "two holes", "structure_in_HSE06": "Of the host's atoms, these have drawn apart: Ga–Ga from 2.46 to 4.26 Å.", "transition": "(+2/0)", "above_the_valence_band_eV": {"HSE06": -0.57, "screened hybrid": -0.21, "r²SCAN+rVV10": -0.91}}]}, "formation_energy_eV_per_formula_unit": {"HSE06": -1.42, "r²SCAN+rVV10": -1.26, "rev-vdW-DF2": -1.06}}, "formation_energy_when_neutral_eV": {"from α-S and solid Se (P3_121)": {"HSE06": -0.1, "r²SCAN+rVV10": -0.18, "rev-vdW-DF2": -0.2}, "on the two limits": "They are lower bounds, since a guest's own compounds with the host's elements may form first, which can raise them by several eV.", "Ga-rich, with S from α-S": {"HSE06": -1.52, "r²SCAN+rVV10": -1.44, "rev-vdW-DF2": -1.26}, "Se-rich, with S from α-S": {"HSE06": -0.1, "r²SCAN+rVV10": -0.18, "rev-vdW-DF2": -0.2}}, "charge_with_the_Fermi_level_at_mid_gap": {"HSE06": "0", "screened hybrid": "0", "r²SCAN+rVV10": "0", "rev-vdW-DF2": "0"}, "charges_stable_within_the_gap": {"HSE06": [0], "screened hybrid": [0]}, "charge_transition_levels": [{"transition": "(+1/0)", "from_the_vacuum_eV": {"HSE06": -6.58, "screened hybrid": -6.63}, "above_the_valence_band_eV": {"HSE06": -0.27, "screened hybrid": 0.17}, "below_the_conduction_band_eV": {"HSE06": 3.12, "screened hybrid": 3.57}, "notes_on_the_results": {"caution": ["In HSE06 and the screened hybrid the perfect sheet's own level for trapped holes is deeper than this one or within 0.2 eV of it, so in this step the defect holds them little better, if at all."]}}, {"transition": "(0/-2)", "from_the_vacuum_eV": {"HSE06": -2.9, "screened hybrid": -2.93, "r²SCAN+rVV10": -2.92, "rev-vdW-DF2": -3.19, "r²SCAN+rVV10 with spin–orbit coupling": -2.92}, "above_the_valence_band_eV": {"HSE06": 3.41, "screened hybrid": 3.87, "r²SCAN+rVV10": 3.16, "rev-vdW-DF2": 2.82, "r²SCAN+rVV10 with spin–orbit coupling": 3.13}, "below_the_conduction_band_eV": {"HSE06": -0.56, "screened hybrid": -0.13, "r²SCAN+rVV10": -0.57, "rev-vdW-DF2": -0.96, "r²SCAN+rVV10 with spin–orbit coupling": -0.56}, "notes_on_the_results": {"caution": ["In HSE06 and the screened hybrid the perfect sheet's own level for trapped electrons is deeper than this one or within 0.2 eV of it, so in this step the defect holds them little better, if at all."]}}], "agreement_of_the_methods": "HSE06, r²SCAN+rVV10 and rev-vdW-DF2 agree on the sign of the formation energy from the elements, and span 0.10 eV, or 50% of the largest. HSE06, screened hybrid, r²SCAN+rVV10 and rev-vdW-DF2 agree on its charge at mid-gap. From the vacuum, the 2 functionals' (+1/0) levels span 0.05 eV, or 2% of HSE06's gap. From the vacuum, the 4 functionals' (0/-2) levels span 0.29 eV, or 10% of HSE06's gap.", "states": [{"charge": 1, "method": "HSE06", "net_spin_μB": 1, "structure": "One S lies 0.25 Å inwards from a site of Se, with 3 Ga at 2.34 (×2) and 2.36 Å.", "largest_moments_μB": ["Se 0.08", "Se 0.07", "Se 0.07", "S 0.06", "Se 0.05", "Se 0.05"], "Bader_charges_e": ["S -0.91"], "one_electron_levels_in_the_gap_eV": {"HSE06": ["0.17: down, empty, 59% on Se, 36% on Ga, 6% on S"]}, "charge_correction_eV": 0.72, "nearest_atoms": ["S 0.00 0.00 2.11", "Ga -1.87 1.06 1.21", "Ga 1.88 1.07 1.20", "Ga 0.00 -2.18 1.19", "Se 1.88 -3.24 2.36", "Se -1.88 3.26 2.29", "Se 1.88 3.26 2.30", "Se -1.88 -3.24 2.36", "Se 3.76 0.00 2.34", "Se -3.76 0.00 2.33"]}, {"charge": 0, "method": "HSE06", "net_spin_μB": 0, "structure": "One S lies 0.15 Å inwards from a site of Se, with 3 Ga at 2.35 Å.", "Bader_charges_e": ["S -0.93"], "one_electron_levels_in_the_gap_eV": {"HSE06": [], "r²SCAN+rVV10 with spin–orbit coupling": []}, "nearest_atoms": ["S 0.00 0.00 2.20", "Ga 1.84 1.06 1.20", "Ga 0.00 -2.13 1.20", "Ga -1.85 1.07 1.20", "Se 1.87 3.24 2.36", "Se -1.87 3.24 2.37", "Se 1.87 -3.24 2.36", "Se 3.74 0.00 2.36", "Se -1.87 -3.24 2.37", "Se -3.74 0.00 2.37"]}, {"charge": -2, "method": "HSE06", "net_spin_μB": 0, "structure": "One Ga lies 0.52 Å inwards and 1.21 Å sideways from a site of Ga, with 3 Ga at 2.44 and 2.91 (×2) Å and 2 Se at 2.58 Å. From it, that site's other neighbours are 1 Se at 3.81 Å. One S lies 0.18 Å inwards from a site of Se, with 3 Ga at 2.33 and 2.35 (×2) Å. Those two sites are 5.66 Å apart.", "Bader_charges_e": ["Ga +0.37", "S -0.94"], "one_electron_levels_in_the_gap_eV": {"HSE06": ["0.05: filled, 66% on Se, 31% on Ga", "0.12 (×2): filled, 66% on Se, 34% on Ga", "0.27: filled, 73% on Se, 27% on Ga", "1.75: filled, 59% on Ga, 40% on Se"], "r²SCAN+rVV10 with spin–orbit coupling": ["0.07 (×2): filled", "0.11 (×2): filled", "0.14 (×2): filled", "0.34 (×2): filled", "1.62 (×2): filled"]}, "charge_correction_eV": 2.92, "nearest_atoms": ["Ga 0.56 -0.32 -0.75", "S -2.17 1.25 2.13", "Ga -4.00 2.31 1.14", "Ga -0.28 2.17 1.07", "Ga -2.03 -0.85 1.08", "Ga 1.77 -1.02 1.26", "Se 3.51 -2.03 -2.46", "Se -0.32 -2.03 -2.47", "Se 1.60 1.29 -2.47", "Ga -2.21 -0.94 -1.35", "Ga -0.29 2.40 -1.36", "Se -2.20 1.27 -2.49", "Ga 5.26 -1.01 -1.25", "Ga 3.50 -4.05 -1.25", "Se 1.57 1.27 2.42", "Se -0.31 -2.00 2.42", "Ga -0.28 -4.12 -1.24", "Ga 3.42 2.30 -1.24", "Se -0.30 4.46 2.33", "Se -4.02 -1.98 2.34", "Se -4.03 4.49 2.32", "Se -5.90 1.25 2.32"]}], "run_times": ["r²SCAN+rVV10 single point in our DFT code (48 atoms): 17 s on 4 vCPUs (AMD EPYC).", "r²SCAN+rVV10 rough relaxations of the search, up to eight in turn, in our DFT code, 15 runs (48 atoms): 23 to 3,155 s each on 4 vCPUs (AMD EPYC, Intel Xeon).", "relaxations with a learned potential, and not DFT (48 atoms): 8 s on one shared H100.", "relaxations with the learned potential PET-MAD, and not DFT (48 atoms): 88 s on 16 vCPUs (AMD EPYC).", "r²SCAN+rVV10 single point in our DFT code, 4 runs (144 atoms): 64 to 69 s each on 16 vCPUs (AMD EPYC).", "r²SCAN+rVV10 relaxation in our DFT code, 10 runs (144 atoms): 77 to 323 s each on 16 vCPUs (AMD EPYC, Intel Xeon).", "HSE06 single point in our DFT code (144 atoms): 14 s on one H200.", "HSE06 relaxation in our DFT code (144 atoms): 19 s on one H200.", "HSE06 relaxation in our DFT code, 2 runs (144 atoms): 539 to 1,906 s each on 16 vCPUs (AMD EPYC, Intel Xeon).", "HSE06 relaxation in our DFT code, 2 runs (144 atoms): 18 to 24 s each on one H100.", "HSE06 search for a lower electronic state in our DFT code (144 atoms): 47 s on one H100.", "screened hybrid single point in our DFT code (144 atoms): 48 s on one H200.", "screened hybrid single point with a search for a lower electronic state in our DFT code (144 atoms): 161 s on one H100.", "rev-vdW-DF2 single point in our DFT code (144 atoms): 47 s on 16 vCPUs (AMD EPYC).", "rev-vdW-DF2 relaxation with a search for a lower electronic state in our DFT code, 3 runs (144 atoms): 73 to 704 s each on 16 vCPUs (AMD EPYC, Intel Xeon).", "HSE06 search for a lower electronic state in our DFT code (144 atoms): 50 s on one H200.", "r²SCAN+rVV10 search for a lower electronic state in our DFT code, 2 runs (144 atoms): 167 to 468 s each on 16 vCPUs (AMD EPYC, Intel Xeon).", "screened hybrid single point with a search for a lower electronic state in our DFT code (144 atoms): 56 s on one H200.", "r²SCAN+rVV10 spin–orbit single point in our DFT code (144 atoms): 16 s on one H200.", "r²SCAN+rVV10 spin–orbit single point with a search for a lower electronic state in our DFT code (144 atoms): 25 s on one H200.", "HSE06 search for a lower electronic state in our DFT code (144 atoms): 1,653 s on 32 vCPUs (Intel Xeon).", "screened hybrid single point with a search for a lower electronic state in our DFT code (144 atoms): 6,079 s on 32 vCPUs (Intel Xeon).", "r²SCAN+rVV10 spin–orbit single point with a search for a lower electronic state in our DFT code (144 atoms): 276 s on 32 vCPUs (Intel Xeon)."]}